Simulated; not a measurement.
{"formula": "TaPtGa", "space_group": "F-43m", "property": "doping limits", "method": {"name": "r²SCAN supercells of the charged native defects, at one k-point, corrected for their size, and set against HSE06's band edges", "program": "VASP 6.6.1, with our DFT code for the band edges and the permittivity, and pydefect 0.10.1 for the correction", "known_error": "Where two crystals' limits differed by 0.75 eV or more, the one with the lower value had reached the higher measured carrier density in 26 of 26 p-type pairs, mostly against three oxides, and 36 of 47 n-type ones, and in wide gaps the limits can be too hopeful by 0.7 eV or more."}, "notes": ["A limit is the Fermi level at which the first of these native defects costs nothing, and says nothing of whether a dopant dissolves or is shallow.", "The remaining notes are on the crystal's structure and ground state.", "In an intermetallic compound, boride, carbide or silicide of a transition metal, the gap in r²SCAN can be too wide as well as too narrow.", "With spin–orbit coupling a gap in r²SCAN is usually too narrow, so it needn't be nearer the real one than the gap without."], "structure": {"cell": {"a": 6.018}, "sites": [["Ta", "4a", 0, 0, 0], ["Pt", "4c", 0.25, 0.25, 0.25], ["Ga", "4b", 0.5, 0.5, 0.5]], "relaxed_in": "r²SCAN", "starting_structure": "a calculated one from the Open Quantum Materials Database"}, "values": {"host_band_gap_eV": 1.63, "p_type_limit_above_valence_band_eV": 0.02, "n_type_limit_below_conduction_band_eV": -0.04, "growth_for_these_limits": "the best for each doping"}, "ground_state": {"method": "r²SCAN", "program": "our DFT code", "energy_above_hull_meV_per_atom": 0, "magnetic_order": "none"}, "notes_on_the_results": {"notes": ["The limits are from vacancies of Ta, Pt and Ga; interstitial Ta, Pt and Ga; the antisites Ta on Pt, Ta on Ga, Pt on Ta, Pt on Ga, Ga on Ta and Ga on Pt. Net charges are in brackets, with any spin. The elements' usual charges are no guide here, so each is taken with its electrons paired at growing charges of both signs, up to one that is too great for it, and beyond 4 only as far as its ions' full charges lead. Unpaired electrons are tried where one of those states has a level for them. A listed state needn't be the defect's stable one anywhere in the gap, and at a high charge may include carriers that the host traps beside it. A defect that rebuilds its bonds in a way that wasn't calculated may cost less, which would make a limit too hopeful. The supercell has 48 atoms, and its images lie 10.4 Å apart. There, at one mean-value k-point, away from Γ, VASP relaxed 155 defect structures with PBEsol, and then, with r²SCAN, each defect's best at each charge that it held. A relaxation stops, often at its first step in the second functional, once it is predicted to gain under 4 meV more in the first or 8 meV in the second, and that gain is counted. One that runs out of steps may have up to 50 meV left. The size correction (after Kumagai and Oba) uses a static permittivity of 24.", "Aligned by the mean electrostatic potential, HSE06's valence-band top lies 0.21 eV below r²SCAN's, and its conduction-band bottom 0.16 eV above r²SCAN's, whose gap is 1.26 eV with the supercell's settings. These values leave out spin–orbit coupling, which narrows the ground state's gap by 0.16 eV. The chemical potentials are bounded by the crystal's competing phases, calculated in our DFT code with r²SCAN at 0 K. Any lower form of its own formula is ignored.", "p-type limit: 0.02 eV, counted from the valence-band top into the gap. With the Fermi level there, interstitial Ga (3+) costs nothing. By HSE06's edges that is too near the edge to tell whether p-type doping is hindered. This is in the growth that favours p-type doping most, with chemical potentials, counted from the elements at 0 K, of −0.23 eV for Ta, −1.15 eV for Pt and −0.70 eV for Ga, in equilibrium with solid Ta₃Pt (structure by analogy) and solid TaPt (structure by analogy). The limit depends on how stable solid TaPt really is, for which only a predicted structure was used.", "In that growth, with the Fermi level at the valence-band top, the formation energies, in the order in which the donors would pin it, are −0.06 eV for interstitial Ga (3+), 0.53 eV for interstitial Ta (4+, spin 1/2), 0.87 eV for interstitial Ta (5+), 0.55 eV for interstitial Pt (3+, spin 1/2), 0.74 eV for interstitial Pt (4+), 0.56 eV for interstitial Ta (3+, spin 1), 1.12 eV for Ga on Pt (3+), 0.76 eV for interstitial Ta (2+, spin 3/2), 0.96 eV for interstitial Pt (2+, spin 1), 1.05 eV for interstitial Ga (2+, spin 1/2), 3.26 eV for Ga on Ta (4+), 1.75 eV for Ta on Ga (2+), 2.99 eV for Pt on Ta (3+), 3.01 eV for the Ga vacancy (3+), 2.03 eV for Ga on Pt (2+, spin 1/2), 2.68 eV for Ga on Ta (2+), 2.90 eV for Pt on Ta (2+, spin 1/2), 2.95 eV for Pt on Ga (2+, spin 1/2), 3.05 eV for the Ga vacancy (2+, spin 1/2), 4.71 eV for Ta on Pt (3+), 1.70 eV for interstitial Pt (+, spin 1/2), 1.73 eV for interstitial Ta (+, spin 1), 2.23 eV for interstitial Ga (+), 4.52 eV for Ta on Pt (2+, spin 1/2), 2.36 eV for Ta on Ga (+, spin 1/2), 2.61 eV for Ga on Ta (+, spin 1/2), 2.85 eV for the Ga vacancy (+), 2.96 eV for Pt on Ga (+, spin 1), 3.02 eV for Pt on Ta (+), 3.13 eV for Ga on Pt (+), 3.36 eV for the Ta vacancy (+) and 5.02 eV for Ta on Pt (+). Where a defect costs more at a greater charge, by these energies it never takes that charge with the Fermi level in the gap. Interstitial Ga (3+) has 4 Ga at 2.68 Å, 4 Ta at 2.71 Å and 6 Pt at 2.99 to 3.02 Å.", "n-type limit: −0.04 eV, counted from the conduction-band bottom into the gap, and so inside the band. Only with the Fermi level there would Pt on Ga (3−) and Ga on Ta (2−) cost nothing. By HSE06's edges that is too near the edge to tell whether n-type doping is hindered. This is in the growth that favours n-type doping most, with chemical potentials, counted from the elements at 0 K, of −0.19 eV for Ta, −1.26 eV for Pt and −0.62 eV for Ga, in equilibrium with solid Ta₃Ga₂ from the Materials Project.", "In that growth, with the Fermi level at the conduction-band bottom, the formation energies, in the order in which the acceptors would pin it, are 0.11 eV for Pt on Ga (3−), 0.07 eV for Ga on Ta (2−), 1.10 eV for the Ta vacancy (5−), 1.47 eV for the Ta vacancy (4−, spin 1/2), 1.03 eV for Pt on Ga (2−, spin 1/2), 2.80 eV for Ta on Ga (5−, spin 3/2), 2.24 eV for Pt on Ta (4−, spin 1/2), 1.73 eV for the Ga vacancy (3−), 2.32 eV for Ta on Ga (4−), 2.41 eV for the Pt vacancy (4−), 1.93 eV for the Ta vacancy (3−, spin 1), 2.10 eV for Ta on Ga (3−, spin 1/2), 3.09 eV for Ta on Pt (4−, spin 1/2), 2.55 eV for Pt on Ta (3−, spin 1), 2.72 eV for the Pt vacancy (3−, spin 1/2), 1.86 eV for Ta on Ga (2−), 3.26 eV for Ta on Pt (3−, spin 1), 5.55 eV for Ga on Pt (5−), 2.25 eV for the Ga vacancy (2−, spin 1/2), 2.49 eV for the Ta vacancy (2−, spin 3/2), 1.31 eV for Ga on Ta (−, spin 1/2), 2.78 eV for the Pt vacancy (2−, spin 1), 4.51 eV for Ga on Pt (3−), 3.04 eV for Pt on Ta (2−, spin 1/2), 3.66 eV for Ta on Pt (2−, spin 3/2), 2.13 eV for Pt on Ga (−, spin 1), 4.38 eV for Ga on Pt (2−, spin 1/2), 2.35 eV for Ta on Ga (−, spin 1/2), 2.85 eV for the Ga vacancy (−, spin 1), 3.21 eV for interstitial Ta (−), 3.23 eV for the Ta vacancy (−, spin 1), 3.30 eV for the Pt vacancy (−, spin 1/2), 3.68 eV for Pt on Ta (−), 4.34 eV for Ga on Pt (−, spin 1) and 4.43 eV for Ta on Pt (−). Where a defect costs more at a greater charge, by these energies it never takes that charge with the Fermi level in the gap. Pt on Ga (3−) has 4 Pt at 2.76 Å and 6 Ta at 2.89 to 2.93 Å, where Ga had 4 Pt at 2.61 Å and 6 Ta at 3.01 Å.", "The Ta vacancy (3+), the Ta vacancy (2+), the Pt vacancy (2+), the Pt vacancy (+), Ta on Ga (4+), Ta on Ga (3+), Pt on Ga (3+) and Ga on Ta (3+) are left out, since each doesn't hold that charge here, and takes electrons from the valence band or from distant atoms. Interstitial Ta (3−), interstitial Ta (2−), interstitial Pt (2−), interstitial Pt (−), interstitial Ga (−), Ga on Ta (4−), Ga on Ta (3−) and Ga on Pt (4−) are left out, since each doesn't hold that charge here, and gives electrons to the conduction band or to distant atoms. Whether a defect holds a charge was tested only in PBEsol or r²SCAN, so a state that is left out might be held with the Fermi level between r²SCAN's band edge and HSE06's. Both limits lie beyond r²SCAN's own band edges, so such a state could pin the Fermi level sooner. A hole or an electron in a wide orbital that is made of a band's own states is taken to move with that band's edge from r²SCAN to HSE06. The formation energies above include that change, which is 0.85 eV for the Ga vacancy (3+), 0.64 eV for the Ga vacancy (2+, spin 1/2), 0.21 eV for interstitial Ta (3+, spin 1), 0.85 eV for interstitial Ta (5+), 0.43 eV for interstitial Ta (4+, spin 1/2), 0.43 eV for interstitial Pt (4+), 0.31 eV for interstitial Ga (+), 0.16 eV for interstitial Ga (2+, spin 1/2), 0.43 eV for Ta on Pt (3+), 0.21 eV for Ta on Pt (2+, spin 1/2), 0.43 eV for Pt on Ta (3+), 0.21 eV for Pt on Ta (2+, spin 1/2), 0.64 eV for Pt on Ga (+, spin 1), 0.85 eV for Pt on Ga (2+, spin 1/2), 0.85 eV for Ga on Ta (2+), 1.28 eV for Ga on Ta (4+), 0.64 eV for Ga on Ta (+, spin 1/2), 0.16 eV for the Pt vacancy (−, spin 1/2), 0.16 eV for the Pt vacancy (3−, spin 1/2), 0.63 eV for interstitial Ta (−), 0.31 eV for Ta on Ga (4−), 0.16 eV for Ta on Ga (3−, spin 1/2), 0.31 eV for Ta on Ga (5−, spin 3/2), 0.43 eV for Pt on Ga (−, spin 1), 0.21 eV for Pt on Ga (2−, spin 1/2), 0.21 eV for Ga on Ta (−, spin 1/2), 0.31 eV for Ga on Pt (−, spin 1), 0.63 eV for Ga on Pt (3−), 0.31 eV for Ga on Pt (5−) and 0.47 eV for Ga on Pt (2−, spin 1/2)."]}, "run_times": {"this_property": ["Our DFT code, r²SCAN single point (3 atoms, 6×6×6 k-mesh): 5 s on 4 vCPUs (Intel Xeon).", "Our DFT code, HSE06 single point with band energies (3 atoms, 7×7×7 k-mesh, bands at 3 k-points): 15 s on 16 vCPUs (AMD EPYC).", "Our DFT code, r²SCAN single point with band energies (3 atoms, 7×7×7 k-mesh, bands at 4 k-points): 6 s on 4 vCPUs (Intel Xeon).", "Our DFT code, r²SCAN DFPT Γ-point phonons, permittivity and Born charges with their ground state (3 atoms, 432 k-points, 1,024-point k-mesh for the density and further k-points of its own for the field's response): 24 s on 4 vCPUs (AMD EPYC).", "pydefect, finite-size charge corrections, 247 runs: 1 to 4 s each on 4 vCPUs, summing to 9.2 min.", "Its runs, timed or not, include those on the perfect crystal, and any on an element, but not those behind its hull of competing phases."]}}